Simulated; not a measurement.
{"formula": "Cs3PbCd2F9", "space_group": "P-3m1", "property": "effective masses", "method": {"name": "r²SCAN without spin–orbit coupling or phonons, as the bare bands' conductivity masses, averaged over each edge's carriers at 300 K", "program": "The DFT code and BoltzTraP2 26.3.1", "known_error": "Without spin–orbit coupling, masses in compounds of Tl, Pb, Bi, Po or At can be far off, and in our tests on two lead chalcogenides were about four times the measured ones or more."}, "notes": ["A carrier's mass is the harmonic mean over directions.", "The distance to the next band is the least at one k-point, among the states within 0.1 eV of the edge.", "Spin–orbit coupling on its heavy atoms can change the masses markedly.", "The remaining notes are on the crystal's structure and ground state.", "Without spin–orbit coupling, the gap in r²SCAN of a halide of Tl or Pb is typically about 10% too narrow.", "With spin–orbit coupling a gap in r²SCAN is usually too narrow, so it needn't be nearer the real one than the gap without."], "structure": {"cell": {"a": 6.482, "c": 7.969}, "sites": [["Cs", "1a", 0, 0, 0], ["Cs", "2d", "1/3", "2/3", 0.3287], ["Pb", "1b", 0, 0, 0.5], ["Cd", "2d", "1/3", "2/3", 0.8444], ["F", "3e", 0.5, 0, 0], ["F", "6i", 0.1739, 0.8261, 0.679]], "relaxed_in": "r²SCAN", "starting_structure": "a calculated one from the Alexandria database"}, "values": {"electron_mass_mₑ": 0.58, "electron_masses_by_direction_mₑ": {"in the ab plane": 0.53, "along c": 0.7}, "electron_density_of_states_mass_mₑ": 0.57, "effective_density_of_conduction_states_at_300_K_per_cm3": 1.1e+19, "conduction_bottom_at": "A", "distance_to_the_next_conduction_band_eV": 1.31, "hole_mass_mₑ": 1.2, "hole_masses_by_direction_mₑ": {"in the ab plane": 1.2, "along c": 1.4}, "hole_density_of_states_mass_mₑ": 1.9, "effective_density_of_valence_states_at_300_K_per_cm3": 6.5e+19, "valence_top_at": "H", "distance_to_the_next_valence_band_eV": 1.67}, "ground_state": {"method": "r²SCAN", "program": "dft", "energy_above_hull_meV_per_atom": 1, "magnetic_order": "none"}, "run_times": {"this_property": ["r²SCAN single point with band energies (15 atoms, 36 k-points, bands at 31 k-points): 8 s on 4 vCPUs (AMD EPYC).", "r²SCAN single point with band energies, 4 runs (15 atoms, 36 k-points): from 6 s (bands at 99 k-points) to 41 s (bands at 320 k-points) on 16 vCPUs, summing to 70 s.", "BoltzTraP2, band interpolation and Boltzmann transport (15 atoms, 2 bands, 266 irreducible k-points): 3 s on 4 vCPUs (AMD EPYC).", "Together these used 19 vCPU-minutes."]}}